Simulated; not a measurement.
{"formula": "CuGaTeS", "space_group": "Cc", "property": "surface energy and band edges", "of": {"face": "(1 1 0)", "terminations": ["Cu, with Te at 0.64 Å beneath it as cut", "Te, with Ga at 0.87 Å beneath it as cut"]}, "method": {"name": "r²SCAN on a slab, with HSE06 for the band edges that are marked so", "program": "dft", "known_error": "In our tests on ten faces, ionisation energies were on average 0.4 eV off in HSE06 and 0.8 in r²SCAN, and up to 1.1 and 1.7 too low (MgO), and seven faces' affinities 0.3 and 0.4 eV off on average, and up to 0.9 and 1.2; the surface energy is untested."}, "notes": ["The cut breaks 5.6 Cu–Te (2.58 to 2.59 Å), 2.8 Cu–S (2.29 Å) and 2.8 Ga–Te (2.62 Å) bonds per nm², for the two new faces together.", "The slab's two sides differ, so its energy and stress are their means, and any pair of numbers is in the order of the terminations.", "The slab is bare and stoichiometric. A learned potential (PET-OMat) chose its cut and starting positions, from which r²SCAN relaxed it, with its middle held. A reconstruction may have been missed.", "The values leave out spin–orbit coupling.", "The remaining notes are on the crystal's structure and ground state.", "r²SCAN puts Cu's and Ag's filled d levels too high, so such a compound's gap is typically 0.6 to 1.1 eV too narrow, and can close."], "caution": "Some of these results are doubtful; see the notes after them.", "values": {"mean_surface_energy_J_per_m2": 0.43, "ionisation_energy_eV": [4.96, 4.91], "electron_affinity_eV": [4.04, 3.99], "ionisation_energy_hse06_eV": [5.49, 5.37], "electron_affinity_hse06_eV": [3.86, 3.74], "mean_tensile_surface_stress_averaged_over_directions_N_per_m": 0.6, "outer_atoms_move_out_from_slab_middle_A": [{"Cu": -0.97}, {"Te": 0.09}]}, "structure": {"cell": {"a": 8.021, "b": 8.025, "c": 6.854, "beta": 124.91}, "sites": [["Cu", "4a", 0, 0.1517, 0], ["Ga", "4a", 0.0433, 0.3916, 0.4996], ["Te", "4a", 0.1456, 0.1189, 0.7502], ["S", "4a", 0.1524, 0.3752, 0.2495]], "relaxed_in": "r²SCAN", "starting_structure": "a calculated one from the Open Quantum Materials Database", "slab": {"atoms": 32, "thickness_A": 20.3, "surface_cell": {"a": 5.67, "b": 6.85, "gamma": 113.9}}}, "ground_state": {"method": "r²SCAN", "program": "dft", "energy_above_hull_meV_per_atom": 40, "magnetic_order": "none"}, "notes_on_the_results": {"notes": ["Relaxing moves Cu atoms by up to 1.1 Å, so the values are of a face that has rearranged, and may no longer end as it was cut."]}, "run_times": {"this_property": ["The learned potential PET-OMat, first guess at the structure, which DFT may not use (8 atoms): 10 s on 4 vCPUs (Intel Xeon).", "The learned potential PET-OMat, screening and relaxations of candidate slabs, 3 runs (at most 128 atoms): from 64 s (1 face) to 2.9 min (13 faces) on 16 vCPUs, summing to 5.3 min.", "r²SCAN relaxation in a fixed cell, 2 runs (16 k-points, cell with vacuum, 5 steps): 42 s (24 atoms) and 78 s (40 atoms) on 16 vCPUs (AMD EPYC).", "r²SCAN relaxation in a fixed cell (24 atoms, 16 k-points, cell with vacuum, 5 steps): 4 s on one H100 GPU.", "r²SCAN single point (24 atoms, 25 k-points, cell with vacuum): 53 s on 16 vCPUs (AMD EPYC).", "r²SCAN single point, 8 runs: from 24 s (8 atoms, 175 k-points) to 2.9 min (32 atoms, 25 k-points, cell with vacuum) on 4 vCPUs, summing to 11 min.", "r²SCAN single point with band energies (40 atoms, 25 k-points, bands at 20 k-points, cell with vacuum): 96 s on 16 vCPUs (AMD EPYC).", "r²SCAN single point with band energies (8 atoms, 5×5×5 k-mesh, bands at 1 k-point): 17 s on 4 vCPUs (Intel Xeon 6975P-C).", "HSE06 single point with band energies (8 atoms, 80 k-points, bands at 4 k-points): 49 s on 16 vCPUs (AMD EPYC).", "r²SCAN single point with band energies (8 atoms, 80 k-points, bands at 1 k-point): 12 s on 4 vCPUs (AMD EPYC).", "r²SCAN single point with band energies, 3 runs (25 k-points, cell with vacuum): from 58 s (32 atoms, bands at 29 k-points) to 76 s (40 atoms, bands at 20 k-points) on 16 vCPUs (AMD EPYC), summing to 3.2 min.", "r²SCAN single point, 4 runs (24 atoms, 9 k-points, cell with vacuum): 21 to 29 s each on 4 vCPUs (AMD EPYC), summing to 1.7 min.", "r²SCAN single point, 5 runs (25 k-points, cell with vacuum): from 20 s (24 atoms) to 45 s (40 atoms) on 16 vCPUs (AMD EPYC), summing to 2.6 min.", "HSE06 single point, 4 runs (24 atoms, 9 k-points, cell with vacuum): 56 to 91 s each on 16 vCPUs (AMD EPYC), summing to 4.7 min.", "r²SCAN relaxation in a fixed cell, 5 runs (16 k-points, cell with vacuum): from 31 s (24 atoms, 5 steps) to 52 s (32 atoms, 6 steps) on 16 vCPUs (AMD EPYC), summing to 3.5 min.", "Together these used 7.4 vCPU-hours and 4 s of an H100.", "These runs were for 5 cuts of its faces together."]}}